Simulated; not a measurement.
{"step": "cyclo[C(CH3)(O)CHCHCHCH]* → CH3C(O)CHCHCHCH*", "face": "Pt(111)", "about": "Part of a network of reactions for the thermal atomic layer deposition of Pt on itself. The slab was cut from the crystal at rev-vdW-DF2's lattice (a = 3.954 Å), and is 6.8 Å thick, with its lowest 50% of atoms held. In rev-vdW-DF2's tests of this slab with Cl, CO and an adatom, a finer k-mesh than the energies' moved an energy of adsorption by up to 0.02 eV (1.5%), a wider cell (where the site was the same) by 0.03 eV (1.7%), and more held layers by 0.04 eV (2.7%), where the percentages are of those energies' mean size.", "method": "Plane-wave PAW DFT in our DFT code. rev-vdW-DF2 made the structures and vibrations, from starts that learned potentials proposed, and r²SCAN+rVV10, optB88-vdW and RPBE are single points on those structures. optB88-vdW is close kin to rev-vdW-DF2, so their agreement shows little, and RPBE has no dispersion, so it binds large fragments too weakly. A star marks what is adsorbed. Each fragment is alone in its cell on a clean face, where a film that grows is crowded and rough. Energies are electronic, with no zero-point energy unless they say so. The slab is Pt76, with its lowest 38 atoms held, in a cell of 1.29 nm² by 25 Å, with a dipole correction. Its k-mesh is 2×2 shifted for structures and 3×3 shifted for energies, which are extrapolated from a Gaussian smearing of 0.2 eV. Each energy had a search for lower electronic states. rev-vdW-DF2's also tested for a magnet, and the other methods have spin only where it found one. Wavenumbers are with the slab held still, so by the reduced mass the stretch of a bond to one of its atoms is too low, by up to about half where that atom is much the lighter. Reactants and products are each at their lowest found, and apart, from runs that aren't among those timed here. Atoms count as bonded within 1.22 times the sum of their covalent radii plus 0.1 Å, and hollows of different stacking aren't told apart.", "search": "The learned potential PET-MAD began 18 scans and 40 guesses with the bonds half made, and refined the lowest, which it also tried at 24 other places. Another learned potential climbed from 32 copies of the lowest tops. DFT tried 1 of the lowest paths, and a lower one may exist. Moves between sites and conformers are taken to be faster than the step. One calculator jumped between all these structures, which is the likely cause of any warning on its trajectory's energy.", "known_errors": ["Against 15 barriers of small molecules on Ru, Rh, Ir and NiAl, derived from measurements (three are those of functionals that match molecular beams, one of them RPBE), the mean absolute error was 0.41 eV (46% of the mean size) in rev-vdW-DF2, 0.50 (55%) in r²SCAN+rVV10, 0.35 (39%) in optB88-vdW and 0.16 (18%) in RPBE. On average rev-vdW-DF2 put the 7 from the gas 0.56 eV (77%) too low, the 5 splittings on the surface 0.29 eV (31%) too low and the 3 recombinations 0.28 eV (22%) too high. In rev-vdW-DF2, 29 differences between them of over 0.2 eV (0.87 on average) were 58% off, and 86% had the right sign. So rev-vdW-DF2 missed our pass mark (0.2 eV and 25%, with differences under 50% off and 85% right in sign). RPBE met it. Trends between faces are barely tested. No measured case had a halogen, a precursor or a large ligand, or was on Mo or a silicide.", "A random 162 steps were searched again on PET-MAD alone, about three times as hard and from another seed. In rev-vdW-DF2 its top was over 0.1 eV lower (about 14% of a typical barrier) in 24, and that much higher in 11. Only 10 of the lower ones were converged saddles that lead to the products, and those were at most 0.5 eV lower.", "As a test of the program alone, VASP made r²SCAN+rVV10 single points on the same structures for 1099 steps of smaller fragments without spin. Its barriers differed from our DFT code's by a mean 0.004 eV (0.6% of their mean size), and by at most 0.03."], "outcome": "The top is a saddle that was converged on DFT's forces, with a negative curvature along its mode. DFT relaxations from its two sides gave the structures before and after it. Those could stop at 0.05 eV/Å, so either may be a shelf and no true minimum.", "top_above_the_reactants_eV": {"rev-vdW-DF2": 0.84, "r²SCAN+rVV10": 0.89, "optB88-vdW": 0.82, "RPBE": 0.83, "range": "0.07 eV, 8% of their mean size (0.07 eV without RPBE)"}, "reaction_energy_eV": {"rev-vdW-DF2": -0.28, "r²SCAN+rVV10": -0.32, "optB88-vdW": -0.34, "RPBE": -0.45, "range": "0.17 eV, 49% of their mean size (0.06 eV without RPBE)", "signs": "agree"}, "rates": {"about": "By transition-state theory, at kT/h over the highest in free energy of the top and the two sides, with no tunnelling, diffusion or count of equivalent paths. Where two fragments meet, a constant is per site, and is to be multiplied by both coverages. The adsorbate's atoms vibrate harmonically on a rigid slab, with imaginary modes and those under 50 cm⁻¹ raised to that, which understates the entropy of what is loosely bound.", "°C": [200, 300, 400], "forward": {"rev-vdW-DF2_zero_point_change_to_the_top_eV": -0.08, "rev-vdW-DF2_prefactor_over_the_top_at_300_°C_per_s": "2.7e+13", "log10_rate_constant_per_s": {"rev-vdW-DF2": [5.3, 6.8, 7.9], "r²SCAN+rVV10": [4.7, 6.3, 7.5], "optB88-vdW": [5.5, 6.9, 8.0], "RPBE": [5.4, 6.9, 7.9], "range": [0.8, 0.6, 0.5], "range_without_RPBE": [0.8, 0.6, 0.5]}}, "backward": {"rev-vdW-DF2_zero_point_change_to_the_top_eV": -0.03, "rev-vdW-DF2_prefactor_over_the_top_at_300_°C_per_s": "8.6e+11", "log10_rate_constant_per_s": {"rev-vdW-DF2": [0.4, 2.4, 3.8], "r²SCAN+rVV10": [-0.7, 1.5, 3.1], "optB88-vdW": [-0.1, 2.0, 3.5], "RPBE": [-1.4, 1.0, 2.6], "range": [1.8, 1.4, 1.2], "range_without_RPBE": [1.1, 0.9, 0.7]}}}, "in_rev-vdW-DF2": {"apart": {"cyclo[C(CH3)(O)CHCHCHCH]*": "O to 1 Pt; C to 1 Pt (×4)", "CH3C(O)CHCHCHCH*": "C to 2 Pt; C to 1 Pt (×3)"}, "along_the_path": {"before": {"eV_against_the_top_on_the_structures_mesh": -0.8, "parting_C5–C7_Å": 1.57, "bonded": "O to 1 Pt; C to 1 Pt (×4)"}, "top": {"eV_against_the_top_on_the_structures_mesh": 0.0, "parting_C5–C7_Å": 2.25, "bonded": "O to 1 Pt; C to 1 Pt (×4)"}, "after": {"eV_against_the_top_on_the_structures_mesh": -0.93, "parting_C5–C7_Å": 3.19, "bonded": "O to 1 Pt; C to 2 Pt; C to 1 Pt (×3)"}}, "at_the_top": {"bonds_to_the_slab_Å": {"O6–Pt(s)": [2.09], "C7–Pt(s)": [1.99], "C9–Pt(s)": [2.15], "C11–Pt(s)": [2.26], "C13–Pt(s)": [2.13]}, "own_bonds_Å": {"C1–C5": 1.51, "C5–O6": 1.29, "C7–C9": 1.46, "C9–C11": 1.47, "C5–C13": 1.5, "C11–C13": 1.42}, "bader_charge_e": -0.15, "bader_charges_e": {"C1": 0.03, "C5": 0.76, "O6": -1.01, "C7": -0.15, "C9": -0.04, "C11": -0.04, "C13": -0.05}, "work_function_eV": {"clean": 5.95, "with_it": 4.77}, "d_band_centre_of_the_bonded_atoms_when_clean_eV": -2.18, "largest_move_of_a_slab_atom_Å": 0.15, "wavenumbers_cm-1": "396i 91 125 136 183 211 224 282 348 358 452 494 543 589 594 696 754 794 817 883 922 928 955 988 1028 1076 1136 1151 1273 1304 1332 1343 1382 1419 1428 2932 2979 2997 2997 3011 3047 3052", "structure_Å": "C1 0.00 0.00 4.11; H2 0.59 0.72 4.71; H3 0.44 -1.00 4.25; H4 -1.03 0.02 4.48; C5 0.10 0.40 2.66; O6 1.25 0.19 2.12; C7 -1.52 -0.99 1.92; H8 -1.55 -1.89 2.54; C9 -2.61 -0.02 2.08; H10 -3.43 -0.26 2.77; C11 -2.14 1.38 2.13; H12 -2.85 2.18 2.38; C13 -0.74 1.57 2.22; H14 -0.33 2.54 2.55; Pt(s) 1.48 0.50 0.07; Pt(s) -0.83 -1.21 0.07; Pt(s) -3.43 -0.06 0.09; Pt(s) -1.13 1.71 0.13"}}, "run_times": ["a search for a fragment's poses with the learned potential PET-MAD (90 atoms): 906 s on 16 vCPUs (Intel Xeon).", "a search for a step's saddles with the learned potential PET-MAD (90 atoms): 541 s on 16 vCPUs (Intel Xeon).", "rev-vdW-DF2 search for a saddle and its ends in our DFT code, with the learned potential PET-MAD choosing the steps (90 atoms): 1,442 s on 16 vCPUs (Intel Xeon).", "rev-vdW-DF2 relaxation of a slab in our DFT code (76 atoms): 85 s on 16 vCPUs (Intel Xeon).", "rev-vdW-DF2 single point on a slab in our DFT code, with a search for lower electronic states, 3 runs (76 to 90 atoms): 26 to 938 s each on 16 vCPUs (AMD EPYC, Intel Xeon).", "r²SCAN+rVV10 single point on a slab in our DFT code, with a search for lower electronic states, 2 runs (76 to 90 atoms): 201 to 309 s each on 16 vCPUs (AMD EPYC, Intel Xeon).", "optB88-vdW single point on a slab in our DFT code, with a search for lower electronic states, 2 runs (76 to 90 atoms): 99 to 106 s each on 16 vCPUs (AMD EPYC).", "RPBE single point on a slab in our DFT code, with a search for lower electronic states, 2 runs (76 to 90 atoms): 88 to 197 s each on 16 vCPUs (Intel Xeon).", "searches for saddles and their ends with a learned potential, and not DFT (90 atoms): 19 s on one shared H100.", "rev-vdW-DF2 force constants of an adsorbate by finite differences in our DFT code, 3 runs (90 atoms): 768 to 1,825 s each on 16 vCPUs (AMD EPYC, Intel Xeon)."]}